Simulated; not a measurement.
{"property": "hyperfine couplings of a paramagnetic defect, as ESR and ENDOR would see them", "host": "wurtzite AlN", "formula": "AlN", "defect": "Ca on a site of Al next to Ge on a site of Al", "symbol": "Ca_Al–Ge_Al", "charge": 1, "spin_S": "1/2", "method": "Every coupling is calculated by DFT, and not measured, in the plane-wave PAW program VASP 6.6.1 (a patched build), with the tensors as in Szász, Hornos, Marsman and Gali (Phys. Rev. B 88, 075202). Each is under its method's name: the screened hybrid HSE06; DD-PBE0, an unscreened hybrid with a share of 1/ε∞ = 0.236 of exact exchange (with ε∞ from r²SCAN in our DFT code); the meta-GGA r²SCAN; or the GGA PBEsol. With less exact exchange a trapped carrier tends to spread further. The cell has 160 sites, on r²SCAN's lattice from our DFT code, with the Γ point alone, a cutoff of 400 eV and the PAW files Al_GW, Ca_sv_GW, Ge_d_GW and N. The starting structure and the spin came from an earlier search over sites, shapes and spins, in r²SCAN and HSE06 in our DFT code. HSE06 relaxed it at that spin, aiming at forces under 0.05 eV/Å. Each method was then made self-consistent at that one structure and spin, from HSE06's orbitals. To show the one k-point's error, which is probably smaller in the hybrids, PBEsol was also run on a 2×2×2 Monkhorst–Pack mesh. The contact term includes VASP's perturbative term for the core's polarisation at N, which VASP finds with a GGA's potential in every method. It leaves out the frozen core's polarisation at Al, Ca and Ge. The calculation is scalar-relativistic, with no spin–orbit coupling, and so has no g shift and no orbital term. It has no vibrations either. Nuclear spins, moments and abundances are from EasySpin's table, after Stone (IAEA INDC(NDS)-0658 and 0650).", "lab_check": "For nuclei other than transition-metal guests' own, the method passed its check against 73 measured couplings of 45 centres: HSE06's median error in a coupling's size was 7%, with 65 within 30%. DD-PBE0's was 7%, r²SCAN's 10% and PBEsol's 19%. HSE06's median error in 16 measured quadrupole couplings' sizes was 8%, and 58 of 71 centres had the point group of their source's model. Signs weren't checked, and many of the measured values were read from abstracts or from others' tables. Another 8 measured centres have no finished calculation.", "known_error": "In tests in HSE06 on a few centres, the largest coupling of the atom with the most spin changed by up to 7% in a cell twice as large (5 centres, in SiC, AlN, Si₃N₄ and HfO₂), by up to 3% with a higher cutoff and finer grids (9 centres), and by under 1% when relaxed further (10). In the first two of those tests, weaker couplings changed by up to 11% and 6%. All of those were at the Γ point. For five more centres in smaller cells of InGaZnO₄, In₂O₃ and ZnO, three of them at a mean-value point, the higher cutoff and finer grids changed none by over 4%. In narrower gaps the spin reaches further, and the errors are larger: for Se⁺ in Si, in PBEsol, 512 sites on a mesh changed the nearest Si's coupling by about 20%, and a weaker one by over a factor of two. Each PAW file was tested on a few small radicals or free ions, against all-electron X2C in PySCF in the same functional, with the coupling's operator by our own code. Each isotope below has VASP's error in a for the worst test with s-like spin, and for the worst with pure p or d spin, whose a comes from polarisation alone, where there was such a test. Those errors are percentages of the all-electron HSE06 value, and a positive one lies on the side away from zero. With p or d spin, much of r²SCAN's and PBEsol's difference from HSE06 in a is this error in the core's treatment, so b and the atoms' spins compare the functionals more fairly. The field gradients weren't tested in that way. Quadrupole couplings of B, Zn, Ga, Ge and In may be somewhat off. Searching 61 defects again, with three times the random moves, found a lower state at 7 of their 183 stable charges (4%).", "definitions": "Couplings are for H = S·A·I, with the state's whole spin S, and include the sign of the isotope's magnetic moment. The isotropic part a is the contact term. The axial part b is half of the dipolar principal value of largest size, so an axial tensor has a + 2b along its axis and a − b across it. At g = 2, 28.0 MHz splits a line by 1 mT. Vzz is the electric field gradient's principal value of largest size, and η is |Vxx − Vyy|/|Vzz|. In the methods other than HSE06, b and Vzz are from the principal values whose axes lie nearest to HSE06's. An atom's spin is the net spin, in electrons, of all the space that is nearer to it than to any other atom, so a vacancy's is shared among its neighbours. The parts by angular momentum are those within its PAW sphere, which misses much of a diffuse orbital and can take in some of a neighbour's. Places are in Å from the defect's middle. They and the axes are in the Cartesian frame of the primitive cell below. A small v is a vacancy.", "notes": ["The quadrupole coupling of Al may be somewhat too small, through its PAW file."], "structure_in_HSE06": {"in_words": "One Ca lies on a 4-fold site of Al, with 5 N at 2.17 to 2.90 Å. One Ge lies on a 4-fold site of Al, with 4 N at 1.81 to 1.88 Å. Those two atoms are 3.25 Å apart.", "atoms_as_element_x_y_z_spin": ["Ca -1.63 -0.01 -0.05 0.05", "Ge 1.63 0.01 0.05 0.00", "N 0.27 -0.99 -0.62 0.01", "N 3.17 -0.85 -0.54 0.00", "N 1.59 1.80 -0.54 0.00", "N 1.60 0.03 1.93 0.00", "N -1.52 2.08 -0.62 0.01", "N -3.45 -1.08 -0.69 0.76", "N -1.52 0.03 2.17 0.00"]}, "spin_on_all_atoms_by_element": {"HSE06": {"Al": 0.0, "Ca": 0.05, "Ge": 0.0, "N": 0.95}, "DD-PBE0": {"Al": 0.0, "Ca": 0.05, "Ge": 0.0, "N": 0.95}, "r²SCAN": {"Al": -0.01, "Ca": 0.05, "Ge": 0.0, "N": 0.96}, "PBEsol": {"Al": 0.02, "Ca": 0.05, "Ge": 0.0, "N": 0.94}, "PBEsol on the mesh": {"Al": 0.02, "Ca": 0.05, "Ge": 0.0, "N": 0.94}}, "isotopes": {"⁴³Ca": {"I": "7/2", "γ/2π_MHz/T": -2.869, "Q_barn": -0.0408, "natural_abundance_percent": 0.135, "tests_on_radicals": {"with s-like spin": {"all_electron_a_in_HSE06_MHz": -299, "VASP's_error_percent": {"HSE06": 2, "r²SCAN": 3, "PBEsol": 3}}, "VASP's_error_in_b_in_HSE06_percent": -3}}, "⁷³Ge": {"I": "9/2", "γ/2π_MHz/T": -1.49, "Q_barn": -0.19, "natural_abundance_percent": 7.73, "tests_on_radicals": {"with s-like spin": {"all_electron_a_in_HSE06_MHz": -209, "VASP's_error_percent": {"HSE06": -3, "r²SCAN": -4, "PBEsol": 0}}, "with pure p spin": {"all_electron_a_in_HSE06_MHz": -60.2, "VASP's_error_percent": {"HSE06": -12, "r²SCAN": -18, "PBEsol": 1}}, "VASP's_error_in_b_in_HSE06_percent": -1}}, "¹⁴N": {"I": "1", "γ/2π_MHz/T": 3.078, "Q_barn": 0.02044, "natural_abundance_percent": 99.632, "tests_on_radicals": {"with s-like spin": {"all_electron_a_in_HSE06_MHz": 127, "VASP's_error_percent": {"HSE06": 2, "r²SCAN": 13, "PBEsol": 5}}, "with pure p spin": {"all_electron_a_in_HSE06_MHz": 26.2, "VASP's_error_percent": {"HSE06": 6, "r²SCAN": 67, "PBEsol": 22}}, "VASP's_error_in_b_in_HSE06_percent": 3}}, "²⁷Al": {"I": "5/2", "γ/2π_MHz/T": 11.103, "Q_barn": 0.1466, "natural_abundance_percent": 100.0, "tests_on_radicals": {"with s-like spin": {"all_electron_a_in_HSE06_MHz": 640, "VASP's_error_percent": {"HSE06": -1, "r²SCAN": -5, "PBEsol": 0}}, "with pure p spin": {"all_electron_a_in_HSE06_MHz": -118, "VASP's_error_percent": {"HSE06": 4, "r²SCAN": 11, "PBEsol": -4}}, "VASP's_error_in_b_in_HSE06_percent": 0}}}, "about_the_shells": "No symmetry was imposed on the runs. The approximate point group has those of the crystal's operations that keep the nearby atoms within 0.07 Å (0.2 Å in a flexible network, if its bonds match), and the main spins and their couplings within 15%, in HSE06 or on a mesh if one was run. Spins and tensors are averaged over it, since the supercell and its k-point often have less symmetry than the defect. Where they split like nuclei by more than that, the group found is too low. A shell is the nuclei of one element that lie about as far from the defect's middle and whose principal values match within about 5% of the largest, by symmetry or by chance. Its values are their mean, and its place, neighbours and axis are those of one of them. Only the defect's own atoms, those with the most spin and the most strongly coupled are given, and none that lies nearly as close to the defect's image in the next cell. The values are for one frozen structure, whose spin can be gathered on fewer atoms than ESR finds. A real centre that hops or tunnels between like distortions shows their average, and one on another of the host's sites may differ.", "approximate_point_group": "C1", "shells": [{"nucleus": "⁴³Ca", "count": 1, "role": "the defect's own", "place_Å": "-1.63 -0.01 -0.05", "from_the_nearest_atom_with_the_most_spin_Å": 2.21, "neighbours": "5 N at 2.17 to 2.90 Å", "spin_on_each_atom": {"HSE06": 0.049, "DD-PBE0": 0.049, "r²SCAN": 0.048, "PBEsol": 0.047, "PBEsol on the mesh": 0.047}, "spin_in_its_sphere_in_HSE06": {"s": 0.006, "p": 0.014, "d": 0.032}, "isotropic_a_MHz": {"HSE06": -19.5, "DD-PBE0": -19.1, "r²SCAN": -11.3, "PBEsol": 4.47, "PBEsol on the mesh": 2.27}, "axial_b_MHz": {"HSE06": -8.29, "DD-PBE0": -8.31, "r²SCAN": -8.44, "PBEsol": -8.63, "PBEsol on the mesh": -8.37}, "principal_values_in_HSE06_MHz": [-36.1, -11.2, -11.2], "axis_of_b_in_HSE06": "0.83 0.49 0.25", "quadrupole_coupling_eQVzz/h_MHz": {"HSE06": -3.43, "DD-PBE0": -3.43, "r²SCAN": -3.2, "PBEsol": -3.12, "PBEsol on the mesh": -2.98}, "η_in_HSE06": 0.29}, {"nucleus": "⁷³Ge", "count": 1, "role": "the defect's own", "place_Å": "1.63 0.01 0.05", "from_the_nearest_atom_with_the_most_spin_Å": 5.25, "neighbours": "4 N at 1.81 to 1.88 Å", "spin_on_each_atom": {"HSE06": 0.0, "DD-PBE0": 0.0, "r²SCAN": 0.0, "PBEsol": 0.0, "PBEsol on the mesh": 0.0}, "isotropic_a_MHz": {"HSE06": -0.3, "DD-PBE0": -0.3, "r²SCAN": -0.26, "PBEsol": -0.03, "PBEsol on the mesh": 0.27}, "axial_b_MHz": {"HSE06": -0.04, "DD-PBE0": -0.04, "r²SCAN": -0.05, "PBEsol": -0.07, "PBEsol on the mesh": -0.09}, "principal_values_in_HSE06_MHz": [-0.38, -0.26, -0.25], "quadrupole_coupling_eQVzz/h_MHz": {"HSE06": 19.1, "DD-PBE0": 19.1, "r²SCAN": 18.4, "PBEsol": 17.9, "PBEsol on the mesh": 18.2}, "η_in_HSE06": 0.52}, {"nucleus": "¹⁴N", "count": 1, "role": "the one with the most spin in HSE06", "place_Å": "-3.45 -1.08 -0.69", "neighbours": "3 Al at 1.90 to 1.94 Å and 1 Ca at 2.21 Å", "spin_on_each_atom": {"HSE06": 0.76, "DD-PBE0": 0.757, "r²SCAN": 0.703, "PBEsol": 0.559, "PBEsol on the mesh": 0.557}, "spin_in_its_sphere_in_HSE06": {"s": 0.018, "p": 0.499}, "isotropic_a_MHz": {"HSE06": 24.0, "DD-PBE0": 23.4, "r²SCAN": 43.3, "PBEsol": 15.7, "PBEsol on the mesh": 15.6}, "core's_part_of_a_in_HSE06_MHz": -35.9, "axial_b_MHz": {"HSE06": 36.1, "DD-PBE0": 36.0, "r²SCAN": 34.2, "PBEsol": 26.3, "PBEsol on the mesh": 26.2}, "principal_values_in_HSE06_MHz": [96.2, -12.1, -12.1], "axis_of_b_in_HSE06": "0.82 0.47 0.32", "quadrupole_coupling_eQVzz/h_MHz": {"HSE06": 5.16, "DD-PBE0": 5.15, "r²SCAN": 4.68, "PBEsol": 3.42, "PBEsol on the mesh": 3.39}, "η_in_HSE06": 0.02}, {"nucleus": "²⁷Al", "count": 1, "place_Å": "-4.75 0.07 0.08", "from_the_nearest_atom_with_the_most_spin_Å": 1.9, "neighbours": "4 N at 1.86 to 1.90 Å", "spin_on_each_atom": {"HSE06": -0.004, "DD-PBE0": -0.004, "r²SCAN": -0.006, "PBEsol": -0.002, "PBEsol on the mesh": -0.001}, "spin_in_its_sphere_in_HSE06": {"s": -0.003, "p": -0.006, "d": 0.003}, "isotropic_a_MHz": {"HSE06": -27.6, "DD-PBE0": -27.5, "r²SCAN": -26.4, "PBEsol": -19.9, "PBEsol on the mesh": -19.7}, "axial_b_MHz": {"HSE06": 0.84, "DD-PBE0": 0.83, "r²SCAN": 0.55, "PBEsol": 0.47, "PBEsol on the mesh": 0.48}, "principal_values_in_HSE06_MHz": [-28.9, -28.0, -25.9], "axis_of_b_in_HSE06": "0.65 -0.64 -0.40", "quadrupole_coupling_eQVzz/h_MHz": {"HSE06": 6.39, "DD-PBE0": 6.39, "r²SCAN": 5.71, "PBEsol": 5.06, "PBEsol on the mesh": 5.07}, "η_in_HSE06": 0.6}, {"nucleus": "²⁷Al", "count": 1, "place_Å": "-3.11 -2.79 0.08", "from_the_nearest_atom_with_the_most_spin_Å": 1.9, "neighbours": "4 N at 1.86 to 1.90 Å", "spin_on_each_atom": {"HSE06": -0.005, "DD-PBE0": -0.004, "r²SCAN": -0.006, "PBEsol": -0.002, "PBEsol on the mesh": -0.002}, "spin_in_its_sphere_in_HSE06": {"s": -0.003, "p": -0.006, "d": 0.003}, "isotropic_a_MHz": {"HSE06": -27.4, "DD-PBE0": -27.3, "r²SCAN": -26.3, "PBEsol": -19.7, "PBEsol on the mesh": -19.4}, "axial_b_MHz": {"HSE06": 0.81, "DD-PBE0": 0.81, "r²SCAN": 0.52, "PBEsol": 0.44, "PBEsol on the mesh": 0.44}, "principal_values_in_HSE06_MHz": [-28.6, -27.8, -25.8], "axis_of_b_in_HSE06": "-0.22 0.89 -0.41", "quadrupole_coupling_eQVzz/h_MHz": {"HSE06": 6.43, "DD-PBE0": 6.42, "r²SCAN": 5.74, "PBEsol": 5.07, "PBEsol on the mesh": 5.02}, "η_in_HSE06": 0.72}, {"nucleus": "²⁷Al", "count": 1, "place_Å": "-3.13 -0.90 -2.59", "from_the_nearest_atom_with_the_most_spin_Å": 1.94, "neighbours": "4 N at 1.86 to 1.94 Å", "spin_on_each_atom": {"HSE06": -0.001, "DD-PBE0": -0.001, "r²SCAN": -0.003, "PBEsol": 0.001, "PBEsol on the mesh": 0.001}, "spin_in_its_sphere_in_HSE06": {"s": -0.002, "p": -0.005, "d": 0.003}, "isotropic_a_MHz": {"HSE06": -21.6, "DD-PBE0": -21.5, "r²SCAN": -21.3, "PBEsol": -15.5, "PBEsol on the mesh": -15.5}, "axial_b_MHz": {"HSE06": 0.96, "DD-PBE0": 0.96, "r²SCAN": 0.73, "PBEsol": 0.67, "PBEsol on the mesh": 0.68}, "principal_values_in_HSE06_MHz": [-23.0, -22.1, -19.7], "axis_of_b_in_HSE06": "-0.36 -0.22 0.91", "quadrupole_coupling_eQVzz/h_MHz": {"HSE06": 9.54, "DD-PBE0": 9.53, "r²SCAN": 8.83, "PBEsol": 8.08, "PBEsol on the mesh": 8.05}, "η_in_HSE06": 0.32}, {"nucleus": "¹⁴N", "count": 1, "place_Å": "-6.22 -0.87 -0.55", "from_the_nearest_atom_with_the_most_spin_Å": 2.78, "neighbours": "4 Al at 1.86 to 1.91 Å", "spin_on_each_atom": {"HSE06": 0.055, "DD-PBE0": 0.055, "r²SCAN": 0.06, "PBEsol": 0.065, "PBEsol on the mesh": 0.064}, "spin_in_its_sphere_in_HSE06": {"s": 0.002, "p": 0.041}, "isotropic_a_MHz": {"HSE06": 4.06, "DD-PBE0": 3.94, "r²SCAN": 4.96, "PBEsol": 2.19, "PBEsol on the mesh": 2.45}, "core's_part_of_a_in_HSE06_MHz": -3.0, "axial_b_MHz": {"HSE06": 3.18, "DD-PBE0": 3.2, "r²SCAN": 3.45, "PBEsol": 3.48, "PBEsol on the mesh": 3.4}, "principal_values_in_HSE06_MHz": [10.4, 0.88, 0.87], "axis_of_b_in_HSE06": "1.00 -0.07 -0.05", "quadrupole_coupling_eQVzz/h_MHz": {"HSE06": -0.09, "DD-PBE0": -0.1, "r²SCAN": -0.11, "PBEsol": -0.12, "PBEsol on the mesh": -0.09}}, {"nucleus": "¹⁴N", "count": 1, "place_Å": "-4.66 -3.59 -0.55", "from_the_nearest_atom_with_the_most_spin_Å": 2.79, "neighbours": "4 Al at 1.86 to 1.91 Å", "spin_on_each_atom": {"HSE06": 0.055, "DD-PBE0": 0.056, "r²SCAN": 0.061, "PBEsol": 0.067, "PBEsol on the mesh": 0.064}, "spin_in_its_sphere_in_HSE06": {"s": 0.002, "p": 0.041}, "isotropic_a_MHz": {"HSE06": 3.69, "DD-PBE0": 3.59, "r²SCAN": 4.66, "PBEsol": 1.88, "PBEsol on the mesh": 2.06}, "core's_part_of_a_in_HSE06_MHz": -3.04, "axial_b_MHz": {"HSE06": 3.2, "DD-PBE0": 3.22, "r²SCAN": 3.53, "PBEsol": 3.6, "PBEsol on the mesh": 3.38}, "principal_values_in_HSE06_MHz": [10.1, 0.49, 0.48], "axis_of_b_in_HSE06": "0.42 0.91 -0.06", "quadrupole_coupling_eQVzz/h_MHz": {"HSE06": 0.11, "DD-PBE0": 0.11, "r²SCAN": 0.13, "PBEsol": 0.13, "PBEsol on the mesh": 0.09}, "η_in_HSE06": 0.69}], "agreement_between_methods": {"about": "Each is against HSE06. The overlap is 1 − Σ|s − s′|/Σ(|s| + |s′|) over all atoms, and is 1 where their spins are the same. The counts and the mean are over the shells above that have a principal value of 5 MHz or more in HSE06, and the mean is of the changes' sizes, in the principal value whose axis lies nearest to that of HSE06's largest. DD-PBE0 has nearly HSE06's share of exact exchange in this host, so their agreement is little test.", "DD-PBE0": {"overlap_of_the_atoms'_spins": 1.0, "shells_with_the_same_sign_of_a": "7 of 7", "same_strongest_shell": true, "mean_change_in_the_largest_principal_value_percent": 1}, "r²SCAN": {"overlap_of_the_atoms'_spins": 0.94, "shells_with_the_same_sign_of_a": "7 of 7", "same_strongest_shell": true, "mean_change_in_the_largest_principal_value_percent": 12}, "PBEsol": {"overlap_of_the_atoms'_spins": 0.8, "shells_with_the_same_sign_of_a": "6 of 7", "same_strongest_shell": true, "mean_change_in_the_largest_principal_value_percent": 29}}, "host_crystal": {"space_group": "P6_3mc", "primitive_cell_Å": ["3.1071 0.0000 0.0000", "-1.5536 2.6908 0.0000", "0.0000 0.0000 4.9789"], "supercell_matrix": [[-4, 0, 0], [1, -2, 2], [2, 5, 0]], "nearest_image_Å": 12.4}, "run_times": ["a rough start in PBEsol or PBEsol+U, an HSE06 relaxation, and the couplings in HSE06 and then in the three other methods, and in PBEsol on a mesh, in VASP (160 atoms): 2,524 s on 16 vCPUs (AMD EPYC)."]}